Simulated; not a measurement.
{"formula": "KIrZnH6", "space_group": "P312", "property": "relaxed structure and formation energy", "method": {"name": "r²SCAN", "program": "dft", "known_error": "On compounds other than oxides and halides in our tests, it missed measured formation enthalpies by 0.06 eV per atom and volumes by 1.6% on average. Its competing phases and elements may have used any of our builds. Put on one zero, their energies agreed within 0.13 meV per atom in nine of ten, but about one magnetic run in fifty ended in another state."}, "notes": ["A learned potential took the relaxation's first steps, and DFT finished it. No distortion of lower symmetry was looked for, except any that an order of spins or orbitals brings, so the crystal may be unstable against one.", "The values with spin–orbit coupling rest on a further run, with no atom moved. All the others leave it out.", "The hull is built from a list of measured and predicted phases of these elements, in the same method. Most of those were relaxed by a learned potential and then loosely by DFT, which in a few left the potential's cell as it was.", "In our tests the cohesive energies of 22 transition metals missed by 0.4 eV per atom on average, and a compound carries its elements' errors in proportion.", "The formation energy leaves out zero-point energy, which matters with so much hydrogen.", "The formation energy is relative to bcc K, fcc Ir, hcp Zn and H₂ molecules.", "Our list of phases has no other structure of this formula, so none was compared.", "The gap in r²SCAN is typically 20 to 30% too narrow, by our tests.", "With spin–orbit coupling a gap in r²SCAN is usually too narrow, so it needn't be nearer the real one than the gap without."], "structure": {"cell": {"a": 4.606, "c": 5.842}, "sites": [["K", "1a", 0, 0, 0], ["Ir", "1d", "1/3", "2/3", 0.5], ["Zn", "1f", "2/3", "1/3", 0.5], ["H", "6l", 0.0491, 0.3747, 0.3291]], "relaxed_in": "r²SCAN", "before_relaxation": {"source": "a calculated one from the Alexandria database", "space_group": "P312", "cell": {"a": 4.624, "c": 5.838}, "sites": [["K", "1a", 0, 0, 0], ["Ir", "1d", "1/3", "2/3", 0.5], ["Zn", "1f", "2/3", "1/3", 0.5], ["H", "6l", 0.051, 0.3739, 0.326]]}}, "values": {"formation_energy_eV_per_atom": -0.285, "energy_above_hull_meV_per_atom": 0, "cohesive_energy_eV_per_atom": 2.89, "band_gap_eV": 3.03, "gap_is_direct": false, "least_direct_gap_eV": 3.48, "density_g_per_cm3": 4.68, "volume_Å3_per_atom": 11.92, "magnetic_order": "none", "formation_energy_with_spin_orbit_eV_per_atom": -0.283, "band_gap_with_spin_orbit_eV": 2.84, "least_direct_gap_with_spin_orbit_eV": 3.09, "dimensions_of_bonding": 3, "is_polar": false, "nearest_neighbours_Å": {"Ir–H": 1.66, "Zn–H": 1.95, "K–H": 2.52}, "neighbours": {"K": "6 H at 2.52 Å", "Ir": "6 H at 1.66 Å and 3 Zn at 2.66 Å [IrH₆ octahedron, angles 88 to 94°]", "Zn": "6 H at 1.95 Å and 3 Ir at 2.66 Å [ZnH₆ octahedron, angles 77 to 96°]", "H": "1 Ir at 1.66 Å, 1 Zn at 1.95 Å and 1 K at 2.52 Å"}, "shortest_distances_of_other_pairs_Å": {"K–Ir": 3.95, "K–Zn": 3.95}, "lowest_mixture_of_other_formulas": [{"formula": "K2IrH7", "space_group": "Imm2", "share_of_atoms": 0.556, "formation_energy_eV_per_atom": -0.407, "structure_is_from": "our own calculations"}, {"formula": "H2", "share_of_atoms": 0.278}, {"formula": "Ir4Zn9", "space_group": "I4/mmm", "share_of_atoms": 0.144, "formation_energy_eV_per_atom": -0.305, "structure_is_from": "our own calculations"}, {"formula": "IrZn", "space_group": "C2/m", "share_of_atoms": 0.022, "formation_energy_eV_per_atom": -0.24, "structure_is_from": "OQMD"}], "energy_above_that_mixture_meV_per_atom": -10}, "notes_on_the_results": {"notes": ["Through its 6 H, Ir shares edges with 3 Zn. Through its 6 H, Zn shares edges with 3 Ir. That count leaves out K.", "The relaxed crystal is itself among the listed phases, one from Alexandria.", "No moments survive from a start with parallel spins.", "The band gap is indirect, from a point near k = (0, 0, 0.32) to a point near k = (0.33, 0.33, 0.43). The least direct gap lies at a point near k = (0.33, 0.33, 0.43). Here k is in the reciprocal axes of the conventional cell."]}, "run_times": {"relaxation_and_ground_state": ["The learned potential PET-MAD, first guess at the structure, which DFT may not use (9 atoms): 15 s on 4 vCPUs (Intel Xeon).", "r²SCAN single point, 3 runs (9 atoms): from 4 s (81 k-points) to 7 s (81 k-points, spin-polarised) on 4 vCPUs (AMD EPYC), summing to 17 s.", "r²SCAN relaxation (9 atoms, 81 k-points, 6 steps): 7 s on 4 vCPUs (AMD EPYC).", "r²SCAN single point with band energies, 2 runs (9 atoms, 81 k-points): 5 s (bands at 13 k-points) and 9 s (bands at 89 k-points) on 4 vCPUs (AMD EPYC).", "r²SCAN+SOC single point with band energies (9 atoms, 81 k-points, bands at 11 k-points): 9 s on 4 vCPUs (AMD EPYC).", "r²SCAN+SOC single point with band energies (9 atoms, 81 k-points, with a search for the band edges over many further k-points): 8 s on 16 vCPUs (AMD EPYC).", "Together these used 6.3 vCPU-minutes."]}}